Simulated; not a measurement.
{"formula": "Al(IO3)3", "space_group": "P6_3", "property": "surface energy and band edges", "of": {"face": "(1 1 -2 1)", "terminations": ["O, with O at 0.23 Å and I2O at 0.83 Å beneath it as cut", "AlO, with O at 0.10 Å beneath it as cut"]}, "method": {"name": "r²SCAN on a slab", "program": "dft"}, "notes": ["The cut parts a slightly buckled plane of atoms, and a face that ends in the whole plane can have very different values.", "The cut breaks 4.6 Al–O (1.90 to 1.91 Å) bonds per nm², for the two new faces together.", "The slab's two sides differ, so its energy and stress are their means, and any pair of numbers is in the order of the terminations.", "The slab is bare and stoichiometric. A learned potential (PET-OMat) chose its cut.", "The values leave out spin–orbit coupling.", "The remaining notes are on the crystal's structure and ground state.", "The gap in r²SCAN is typically 20 to 30% too narrow, by our tests."], "caution": "Some of these results are doubtful; see the notes after them.", "values": {"mean_surface_energy_J_per_m2": null, "ionisation_energy_eV": null, "electron_affinity_eV": null}, "structure": {"cell": {"a": 9.018, "c": 5.25}, "sites": [["Al", "2b", "1/3", "2/3", 0], ["I", "6c", 0.0226, 0.3355, 0.6416], ["O", "6c", 0.0423, 0.2161, 0.8982], ["O", "6c", 0.132, 0.5498, 0.7941], ["O", "6c", 0.1935, 0.7103, 0.2218]], "relaxed_in": "r²SCAN", "starting_structure": "a calculated one from the Materials Project", "slab": {"atoms": 156, "thickness_A": 20.5, "surface_cell": {"a": 10.44, "b": 10.43, "gamma": 96.9}}}, "ground_state": {"method": "r²SCAN", "program": "dft", "energy_above_hull_meV_per_atom": 0, "magnetic_order": "none"}, "notes_on_the_results": {"notes": ["As cut, the slab has an electric field inside, from a polar cut or from charge that passes between its sides, and it wasn't relaxed. Another termination of this face needn't have one. Such a field tilts a slab's levels, and makes its energy depend on its thickness. So its figures are unreliable, and none is given as a value.", "The remaining notes are on the crystal's structure and ground state.", "An estimate puts this formula's other structure higher. It rests on a stored DFT result in the DFT code's r²SCAN+rVV10, shifted by a fit to the scale of the DFT code's r²SCAN. Only the shift depends on a structure that a learned potential relaxed."], "on_the_method": {"known_error": "None applies, since it gives no value."}}, "run_times": {"this_property": ["The learned potential PET-OMat, first guess at the structure, which DFT may not use (26 atoms): 10 s on 4 vCPUs (Intel Xeon).", "The learned potential PET-OMat, screening and relaxations of candidate slabs, 5 runs: from 2.8 min (at most 128 atoms, 1 face) to 14 min (at most 200 atoms, 5 faces) on 16 vCPUs (AMD EPYC), summing to 33 min.", "r²SCAN relaxation in a fixed cell (52 atoms, 8 k-points, cell with vacuum, 8 steps): 2.8 min on 4 vCPUs (Intel Xeon 6975P-C).", "r²SCAN relaxation in a fixed cell (78 atoms, 8 k-points, cell with vacuum, 7 steps): 6 s on one H100 GPU.", "r²SCAN single point (52 atoms, 12 k-points, cell with vacuum): 4 s on one H100 GPU.", "r²SCAN single point, 4 runs: from 13 s (26 atoms, 48 k-points) to 2.4 min (78 atoms, 8 k-points, cell with vacuum) on 4 vCPUs, summing to 3.4 min.", "r²SCAN relaxation in a fixed cell, 4 runs (8 k-points, cell with vacuum): from 34 s (78 atoms, 7 steps) to 2.9 min (130 atoms, 8 steps) on 16 vCPUs, summing to 6.6 min.", "r²SCAN single point, 13 runs: from 8 s (52 atoms, 6 k-points, cell with vacuum) to 58 min (156 atoms, 36 k-points, cell with vacuum) on 16 vCPUs, summing to 71 min.", "r²SCAN single point (26 atoms, 45 k-points): 19 s on 4 vCPUs (Intel Xeon).", "r²SCAN single point with band energies, 3 runs (bands at 18 k-points, cell with vacuum): from 2.3 min (78 atoms, 12 k-points) to 5.2 min (130 atoms, 8 k-points) on 16 vCPUs, summing to 9.8 min.", "r²SCAN single point with band energies, 2 runs (26 atoms, bands at 1 k-point): 12 s (16 k-points) and 19 s (36 k-points) on 4 vCPUs (Intel Xeon).", "HSE06 single point with band energies (26 atoms, 16 k-points, bands at 2 k-points): 33 s on 16 vCPUs (AMD EPYC).", "HSE06 single point, 3 runs (cell with vacuum): from 54 s (52 atoms, 6 k-points) to 1.7 min (78 atoms, 3 k-points) on 16 vCPUs (AMD EPYC), summing to 3.8 min.", "Together these used 33 vCPU-hours and 10 s of an H100.", "These runs were for 5 cuts of its faces together."]}}